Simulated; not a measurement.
{"formula": "Ge3As2Te6", "space_group": "R-3m", "property": "quasiparticle band gap", "method": {"name": "G₀W₀ from HSE06, without phonons or spin–orbit coupling, but for the values that name the coupling", "program": "dft", "known_error": "In our tests on six crystals whose gaps in r²SCAN are too narrow to start from, G₀W₀ from HSE06 without spin–orbit coupling was 0.1 to 0.5 eV wider than the measured gap."}, "notes": ["For the gap with spin–orbit coupling, each band edge is moved as the coupling moves it in r²SCAN.", "The DFT code gives the quasiparticle levels, and our own scripts extrapolate them in plane waves and k-points and interpolate them onto a denser mesh of k-points.", "Coordinates of k are in the reciprocal axes of the conventional cell.", "The remaining notes are on the crystal's structure and ground state.", "The ground state's two gaps alone don't show whether spin–orbit coupling has inverted the bands."], "values": {"band_gap_eV": 0.43, "gap_type": "indirect", "valence_top_at": "zone-boundary point k = (0, 0, 1.5)", "conduction_bottom_at": "near k = (0.08, 0.04, 0.33)", "least_direct_gap_eV": 0.53, "least_direct_gap_at": "zone-boundary point k = (0, 0, 1.5)", "numerical_error_eV": 0.06, "quasiparticle_weight_at_valence_top": 0.78, "quasiparticle_weight_at_conduction_bottom": 0.77, "gap_between_the_same_states_in_HSE06_eV": 0.42, "gap_between_the_same_states_with_bare_exchange_eV": 2.5, "band_gap_with_spin_orbit_eV": 0.32, "gap_type_with_spin_orbit": "direct", "conduction_bottom_with_spin_orbit_at": "zone-boundary point k = (0, 0, 1.5)", "least_direct_gap_with_spin_orbit_eV": 0.32}, "structure": {"cell": {"a": 4.131, "c": 60.477}, "sites": [["Ge", "3a", 0, 0, 0], ["Ge", "6c", 0, 0, 0.2754], ["As", "6c", 0, 0, 0.4499], ["Te", "6c", 0, 0, 0.086], ["Te", "6c", 0, 0, 0.1914], ["Te", "6c", 0, 0, 0.362]], "relaxed_in": "r²SCAN+rVV10", "starting_structure": "a calculated one from the Materials Project"}, "ground_state": {"method": "r²SCAN+rVV10", "program": "dft", "energy_above_hull_meV_per_atom": 34, "band_gap_eV": 0.22, "band_gap_with_spin_orbit_eV": 0.08, "magnetic_order": "none"}, "notes_on_the_results": {"notes": ["At their nearest, the two edges' k-points lie 0.23 Å⁻¹ apart.", "On 128 k-points, with the screening and the empty bands cut off at 100 eV, G₀W₀'s gap is an unconverged 0.37 eV. Extrapolating the mesh, from 49 and 128 points, changes that by 0.00 eV. Extrapolating the basis, by runs with harder PAW files and cutoffs of up to 260 eV on a coarser mesh, and by a remainder that is fitted to higher cutoffs in small cells, changes it by +0.07 eV. An edge lies between the mesh's points, where the correction is interpolated. The numerical error is about ±0.06 eV, mostly from the basis.", "With the coupling, r²SCAN's least direct gap is 0.07 eV. Its bands are taken not to be inverted, since the states on the gap's two sides don't exchange their weights on the elements."]}, "run_times": {"this_property": ["G₀W₀@HSE06 quasiparticle energies with their ground state, 4 runs (11 atoms): from 25 s (4 k-points, 812 bands, 105 eV screening cutoff) to 97 s (4 k-points, 2,920 bands, 260 eV screening cutoff) on 16 vCPUs (AMD EPYC), summing to 3.2 min.", "G₀W₀@HSE06 quasiparticle energies with their ground state, 2 runs (11 atoms, 760 bands, 100 eV screening cutoff): 69 s (49 k-points) and 3.0 min (128 k-points) on 60 vCPUs (Intel Xeon).", "G₀W₀@HSE06 quasiparticle energies with their ground state (11 atoms, 4 k-points, 760 bands, 100 eV screening cutoff): 27 s on 4 vCPUs (AMD EPYC).", "r²SCAN+rVV10 single point with band energies, 3 runs (11 atoms, 100 k-points): from 8 s (bands at 1 k-point) to 14 s (bands at 16 k-points) on 4 vCPUs (AMD EPYC), summing to 34 s.", "r²SCAN single point, 2 runs (11 atoms): 4 s (49 k-points) and 7 s (169 k-points) on 4 vCPUs (AMD EPYC).", "r²SCAN single point with band energies, 6 runs (11 atoms): from 6 s (100 k-points, bands at 15 k-points) to 10 s (100 k-points, bands at 49 k-points) on 4 vCPUs (AMD EPYC), summing to 43 s.", "r²SCAN single point with band energies (11 atoms, 100 k-points, bands at 58 k-points): 9 s on 16 vCPUs (AMD EPYC).", "r²SCAN+SOC single point with band energies, 2 runs (11 atoms, 49 k-points): 16 s (bands at 9 k-points) and 20 s (with a search for the band edges over many further k-points) on 16 vCPUs (AMD EPYC).", "Together these used 5.4 vCPU-hours."]}}